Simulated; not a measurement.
{"formula": "Rh4CuAl3", "space_group": "Pmmm", "property": "optical response and colour of a metal", "method": {"name": "r²SCAN", "program": "dft", "known_error": "In our tests on 21 metals, its reflectance near 633 nm missed the measured one by 4 percentage points in the median, but by 19 to 28 in copper, TiN and AuAl₂, and in an earlier test by 38 in VN."}, "notes": ["The spectrum is that of independent particles, without local fields or spin–orbit coupling. The free electrons' damping isn't calculated, but taken as 0.1 eV. The transitions between bands are smeared by 0.1 eV, and their lifetimes, which would smooth peaks and dips, are left out.", "A reflectance is a flat surface's at normal incidence, and the colour is that of its mirror reflection in daylight. They and ε are means over polarisations. The film is free-standing and has that mean ε, and the sunlight is AM1.5G. The sphere is far smaller than the wavelength, and a value for a range is a mean over photon energy.", "The lowest plasmon is taken as the first energy at which ε₁ rises through zero with an ε₂ under 2, or under 5 if that zero is sharp. The strongest peak of energy loss can lie far higher. Over 8 eV ε₁ often grazes zero, so the plasmon can be many eV wide, and another zero could have counted. Its energy hasn't been tested against measurement."], "values": {"unscreened_plasma_energy_of_free_electrons_eV": 4.26, "least_unscreened_plasma_energy_over_polarisations_eV": 4.09, "polarisation_of_plasmon_and_onset": "none, as they are those of the mean ε", "lowest_plasmon_eV": 19.81, "interband_onset_eV": null, "reflectance_percent": {"450 nm": 50, "550 nm": 55, "633 nm": 55, "650 nm": 55}, "permittivity_at_633_nm": {"ε1": -0.41, "ε2": 22}, "interband_ε2": {"0.5 eV": 46, "0.75 eV": 31, "1 eV": 29, "1.25 eV": 23, "1.5 eV": 24, "2 eV": 21, "3 eV": 12, "5 eV": 4.6}, "plasmonic_quality_−ε1/ε2_at_633_nm": 0.02, "colour_CIELAB": {"L*": 79, "a*": -1, "b*": 4, "C*": 4}, "sunlight_absorbed_by_an_opaque_piece_percent": 43, "daylight_through_a_10_nm_film_percent": 24, "width_of_hyperbolic_range_eV": 0.0, "absorption_of_a_small_sphere_in_water_um2_per_um3": {"400 to 700 nm": 17, "700 to 1350 nm": 5.5}, "mean_interband_ε2_from_800_to_2500_nm": 30}, "structure": {"cell": {"a": 2.971, "b": 4.191, "c": 8.386}, "sites": [["Rh", "1a", 0, 0, 0], ["Rh", "1c", 0, 0, 0.5], ["Rh", "2r", 0, 0.5, 0.2548], ["Cu", "1f", 0.5, 0.5, 0], ["Al", "1h", 0.5, 0.5, 0.5], ["Al", "2s", 0.5, 0, 0.2445]], "relaxed_in": "r²SCAN", "starting_structure": "a calculated one from the Alexandria database"}, "ground_state": {"method": "r²SCAN", "program": "dft", "energy_above_hull_meV_per_atom": 15, "magnetic_order": "none"}, "notes_on_the_results": {"notes": ["The free electrons' plasma energy is 4.26 eV (4.5 along a, 4.2 along b and 4.1 along c). The mean ε₁ first rises through zero at 1.24 eV, but with an ε₂ of 24 that is too damped to count as a plasmon. The lowest zero that is sharp, or has little loss, is the plasmon at 19.81 eV.", "Up to 8 eV, the mean ε₂ of the transitions between bands has a local peak of 7.1 at 6.7 eV. It is already over 1 at 0.3 eV, the lowest energy that is looked at, so no onset is given. A clear window, in which it stays under 1 just above the plasmon, is looked for only where the plasmon lies under 5 eV.", "Between 0.5 and 5 eV, a small sphere of it in water absorbs with its most prominent peak at 4.84 eV, where its cross-section for each volume is 71 μm² per μm³ and ε is −0.44 + 5.0i for the polarisation that absorbs most. The sphere's plasmon needs ε₁ near −3.5 and a small ε₂.", "From 1.16 eV to 1.96 eV, ε₁ is negative for one polarisation and positive for another, and that is the widest of several such stretches. But to count as hyperbolic it has to be larger in size than ε₂ in both, and no such range is 0.05 eV wide. Within that stretch it comes nearest at 1.23 eV, where ε is 3.3 + 20i along a, −4.3 + 28i along b and 0.11 + 25i along c.", "The remaining notes are on the crystal's structure and ground state.", "The crystal lies 15 meV per atom above another structure of this formula, one built by analogy with a form of Sc₃Rh₄Cu, in space group R-3m."]}, "run_times": {"this_property": ["r²SCAN single point with independent-particle optics (8 atoms, 576 k-points, 288-point k-mesh for the optics, 103 bands, k·p interpolation between the k-points): 75 s on 4 vCPUs (AMD EPYC)."]}}